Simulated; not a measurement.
{"formula": "Mn3Co", "space_group": "Cmcm", "property": "magnetocrystalline anisotropy and orbital moments", "method": {"name": "r²SCAN with spin–orbit coupling, in the projected form, by second variation, summed by tetrahedra, without the spins' canting", "program": "dft", "known_error": "On 20 ferromagnetic metals in our tests, given their measured structures and orders, it had the measured easy direction for 16 and the anisotropy constant within a factor of two for 10, but another order can reverse its sign. r²SCAN has no unique form for spins that can tilt. On 60 random magnets with small cells, in the DFT code but with smearing, older PAW data and coarser k-meshes, the spin–orbit part in its multicollinear form, which we trust less, differed from the projected form's by a median of 21%, and had the other sign for 6."}, "notes": ["The anisotropy field is 2K/M, the magnetic hardness is √(K/μ₀M²), and the bound on the energy product is for a coercivity as large as that field.", "The remaining notes are on the crystal's structure and ground state.", "r²SCAN puts the magnetic metals Cr, Fe and Co too low in energy beside many of their compounds, so one that has been made can seem unstable, most of all where that element is among its competing phases.", "A non-collinear magnetic order, of which none was calculated, may be lower.", "r²SCAN can give a metal moments that are too large, or that the real one lacks, and can choose the wrong order.", "r²SCAN's large moments on Mn made several metals' volumes over 5% too large in our tests."], "structure": {"cell": {"a": 5.593, "b": 8.612, "c": 4.277}, "sites": [["Mn", "4c", 0, 0.147, 0.25], ["Mn", "8g", 0.2479, 0.3882, 0.25], ["Co", "4c", 0, 0.6324, 0.25]], "relaxed_in": "r²SCAN", "starting_structure": "a calculated one from the Materials Project"}, "values": {"anisotropy_constant_MJ_per_m3": 0.15, "anisotropy_energy_meV_per_magnetic_atom": 0.012, "easy_axis": "b", "hard_axis": "a", "direction_is_clear_of_the_k_point_error": true, "anisotropy_field_T": 0.36, "magnetic_hardness_parameter": 0.43, "bound_on_the_energy_product_kJ_per_m3": 186, "spin_magnetisation_T": 1.01, "orbital_moments_μB": {"spins along b": {"Mn2": 0.011, "Mn1": 0.01, "Co": 0.051}, "spins along c": {"Mn2": 0.01, "Mn1": 0.008, "Co": 0.051}}}, "ground_state": {"method": "r²SCAN", "program": "dft", "energy_above_hull_meV_per_atom": 64, "magnetic_order": "ferrimagnetic"}, "notes_on_the_results": {"notes": ["In the calculated order, spins are opposed in all of the Mn1–Mn2 pairs at 2.50 Å and in none of the Co–Mn2 pairs at 2.52 Å. An element's sites are numbered as they come in the structure. The real crystal's pattern can be another.", "Spin–orbit coupling is added to the collinear state by second variation. In r²SCAN the spin moments within atomic spheres are Mn2 3.36, Mn1 −3.61, Co 1.55 μB. The magnetic atoms are taken to be those of Mn2, Mn1 and Co.", "The easiest direction is b. Spins along c cost 0.0117 meV per magnetic atom more, and along a, the hardest, 0.0313. The barrier between the first two is K = 0.146 MJ/m³, to within about 0.007 from the k-points and how they are summed.", "In meV per magnetic atom, the energy along c less that along b is made of +0.0196 from spin–orbit coupling in second variation with smearing, −0.0008 from removing the smearing and −0.0071 from the dipolar fields between the atoms (without a sample's shape). Half the change in each element's spin–orbit energy is Mn +0.0157, Co +0.0036. That splits what two elements cause together equally between them, and would add up to the first part if second order were exact.", "Orbital moments are means over a site's atoms, projected on orthogonalised (Löwdin) atomic orbitals, in second variation, and positive where parallel to the atom's spin.", "The dipolar part is summed over the spin density of the run without spin–orbit coupling. It leaves out each atom's field on itself, taking an atom to be all the points that lie nearest to it. With touching spheres as the atoms, it would be −0.0074 meV per magnetic atom, in place of −0.0071.", "In its projected form, r²SCAN sees the spin density only along the direction that is being tested, so a tilt of the spins away from that direction has no exchange field. Symmetry lets the spins cant when they lie along some of these directions. The projected form leaves out the energy of that canting, which can exceed the whole anisotropy, and reverse its sign.", "The finest k-mesh has 4,096 points. The directions' energies are summed on it by tetrahedra, which have no smearing but converge more slowly with the k-mesh. The density, the spin and orbital moments and the elements' shares have a Gaussian smearing of 0.1 eV. The PAW data and the cutoff, of 561 eV, are the defaults of the DFT code.", "The anisotropy is for 0 K, and includes the dipolar energy. We haven't tested the orbital moments against measurements. The anisotropy belongs to the distorted crystal, and can be quite different in space group P6_3/mmc, with which the relaxation began.", "The remaining notes are on the crystal's structure and ground state.", "The crystal's relaxation began in space group P6_3/mmc with 8 atoms in the primitive cell, and didn't keep that symmetry."]}, "run_times": {"this_property": ["r²SCAN single point (8 atoms, 512 k-points, spin-polarised): 39 s on 4 vCPUs (Intel Xeon).", "NumPy and SciPy, dipolar sum over the spin density: 5 s on 4 vCPUs (Intel Xeon).", "r²SCAN single point with force-theorem magnetic anisotropy, continued from the converged state (8 atoms, 512 k-points, 4,096-point k-mesh for the non-self-consistent bands, spin-polarised): 5.3 min on 4 vCPUs (Intel Xeon).", "Together these used 24 vCPU-minutes."]}}